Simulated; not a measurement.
{"formula": "RhPd5Sn2", "space_group": "Pbam", "property": "Mössbauer parameters", "of": {"nucleus": "119Sn"}, "method": {"name": "r²SCAN", "program": "dft", "known_error": "In our tests its isomer shifts missed 27 measured ones by 0.12 mm/s on average, and its splittings were typically a quarter off, and too large for tin(II)."}, "notes": ["The parameters are for atoms at rest. Velocities are for the γ ray of 23.87 keV. The splitting has the sign of eQVzz, for the excited level's tabulated quadrupole moment Q of −132 mb (Stone, IAEA, INDC(NDS)-0833, 2021).", "The isomer shift is against CaSnO₃ or SnO₂, from the density at the nucleus by a straight line that is fitted to the measured shifts of 27 sites. How well it ranks similar crystals hasn't been tested.", "Spin–orbit coupling is left out, which can move the gradients at and beside Sn. In our tests it moved some heavy elements' by next to nothing, and Bi's in Bi₂Se₃ by over half."], "structure": {"cell": {"a": 5.669, "b": 11.343, "c": 3.948}, "sites": [["Rh", "2a", 0, 0, 0], ["Pd", "2c", 0, 0.5, 0], ["Pd", "4g", 0.0096, 0.251, 0], ["Pd", "4h", 0.2464, 0.6259, 0.5], ["Sn", "4h", 0.2409, 0.878, 0.5]], "relaxed_in": "r²SCAN", "starting_structure": "a calculated one from the Alexandria database"}, "values": {"sites": {"Sn": {"isomer_shift_mm_per_s": 1.64, "quadrupole_splitting_mm_per_s": -0.15, "Vzz_1e21_V_per_m2": 1.84, "asymmetry": 0.11, "Vzz_axis": "at 88° to its shortest bond (to Rh)"}}}, "ground_state": {"method": "r²SCAN", "program": "dft", "energy_above_hull_meV_per_atom": 43, "magnetic_order": "none"}, "notes_on_the_results": {"notes": ["By Löwdin's projections, Sn's valence shell holds 1.41 s and 2.51 p electrons, of which the p orbital along the axis of Vzz holds 0.84 electrons, and the two across it 0.84 each on average. These counts move charge from anions to cations, so they compare only between sites with like neighbours, and to about 0.03 electron. In our tests an imbalance of under 0.2 electron followed the gradient poorly. In a few test crystals an s electron was worth about +3.6 mm/s of shift, and a p electron −0.4."]}, "run_times": {"this_property": ["r²SCAN single point with electric field gradients, 2 runs (16 atoms): 12 s (324 k-points) and 31 s (704 k-points) on 16 vCPUs (Intel Xeon).", "r²SCAN single point (16 atoms, 324 k-points): 15 s on 16 vCPUs (AMD EPYC).", "Together these used 15 vCPU-minutes."]}}